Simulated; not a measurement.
{"formula": "LiBC2O4F2", "space_group": "Cmcm", "property": "band gap", "method": {"name": "HSE06, without phonons or spin–orbit coupling, but for the values that name the coupling", "program": "dft"}, "notes": ["HSE06's band edges were sought on its k-mesh, at points where the ground state's bands lie at or near their edges, and where its own levels pointed to a narrower gap. So a place that symmetry doesn't fix is usually taken from those bands, and is only rough.", "Coordinates of k are in the reciprocal axes of the conventional cell."], "values": {"band_gap_eV": 5.59, "gap_type": "indirect", "valence_top_at": "near k = (0, 0, 0.42)", "conduction_bottom_at": "near k = (0.51, 0, 0)", "least_direct_gap_eV": 5.74, "least_direct_gap_at": "near k = (0.31, 0.04, 0.33)", "band_gap_with_spin_orbit_eV": 5.59}, "structure": {"cell": {"a": 6.287, "b": 11.427, "c": 6.286}, "sites": [["Li", "4c", 0, 0.0303, 0.25], ["B", "4c", 0, 0.5988, 0.25], ["C", "8f", 0, 0.2117, 0.6286], ["O", "8f", 0, 0.1224, 0.5241], ["O", "8f", 0, 0.3191, 0.5613], ["F", "8g", 0.1803, 0.5309, 0.25]], "relaxed_in": "r²SCAN", "starting_structure": "a calculated one from the Materials Project"}, "ground_state": {"method": "r²SCAN", "program": "dft", "energy_above_hull_meV_per_atom": 82, "band_gap_eV": 4.21, "magnetic_order": "none"}, "notes_on_the_results": {"notes": ["Spin–orbit coupling doesn't change the gap in r²SCAN on this structure, and so is taken not to change HSE06's."], "on_the_method": {"known_error": "In our tests on crystals other than halides to which it gave 4 to 6 eV, HSE06 missed 14 measured band gaps by 0.4 eV on average, nearly always too narrow, and 28 edges of absorption by as much, either way."}}, "run_times": {"this_property": ["HSE06 single point with band energies (20 atoms, 3×3×3 k-mesh, bands at 8 k-points): 23 s on 16 vCPUs (AMD EPYC).", "r²SCAN+SOC single point with band energies (20 atoms, 36 k-points, with a search for the band edges over many further k-points): 12 s on 16 vCPUs (AMD EPYC).", "Together these used 9.3 vCPU-minutes.", "Of these, the runs added for a study of the band edges with spin–orbit coupling (methods run: r²SCAN+SOC) used 3.2 vCPU-minutes.", "A calculation may also rest on runs that weren't added for it."]}}